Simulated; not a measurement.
{"formula": "DyNi(SO4)(OH)3", "space_group": "Pnma", "property": "orbital make-up of the electronic states", "method": {"name": "r²SCAN+U (U = 2.4 eV on Ni), with Löwdin's projections of the states", "program": "our DFT code", "known_error": "In our tests on eleven compounds of Cr to Ni, VASP's U, which acts on other orbitals than our DFT code's, gave the d states 1 to 9 points more of the valence edge, in one made the lowest empty state another band's, and moved the d states' centre up by up to 0.4 eV and the anion's p down by up to 0.6 in the five where those were compared, while another choice of orbitals often changes a share by 10 to 60% of itself."}, "notes": ["Our DFT code projects the states on free atoms' orbitals, made orthogonal by Löwdin's method, and our own script averages over energy, so counts and shares are approximate.", "A shell's centre is the mean energy of the middle 80% of its filled states, over all its element's atoms, and its marks are the means around their 10% and 90% points. Its count includes its share of the bonds, so a formally empty shell has one too.", "What a shell has below the lowest energy that is counted, as in the 2s bands of N, O and F, is left out, so its count can be short.", "Energies are from the valence-band top, and states are counted down to −12 eV. A shell may have gaps between its marks, so its centre is a mean and needn't be a level. Weight in a distant band can pull a mark far out, and the centre too.", "The U lowers the filled states of the shell that it acts on and raises the empty ones, so these figures depend on its size.", "The shares of the highest filled and the lowest empty state are means over any states that are degenerate with them. Those within 0.3 eV can differ, since a flatter band nearby can outweigh that state.", "The rest of the states lies in shells that aren't named, such as most elements' outer s, or in no orbital, as between the atoms. Most metals' empty p shells aren't projected on, so their neighbours' counts and shares take in part of that weight.", "The d shell of Dy is wide enough to take in part of the neighbours' states, so its weight in the filled states can be too high.", "The remaining notes are on the crystal's structure and ground state.", "Dy is calculated as trivalent, with its 4f electrons held in the core, so their moment and levels are left out. Its PAW file is pslibrary's, regenerated with an added f projector that was set by agreement with VASP.", "In our tests on oxides of divalent Mn or Ni, the gap in r²SCAN with a U was mostly too narrow, by up to 1.8 eV.", "r²SCAN+U can choose the wrong magnetic order, or give one to a crystal that really has none."], "caution": "The crystal's structure or ground state is in some doubt; see the notes after the results.", "values": {"filled_shells": {"Dy 5d": {"electrons_per_atom": 1.1, "centre_eV": -4.04, "lower_mark_eV": -7.7, "upper_mark_eV": -1.6}, "Ni 3d": {"electrons_per_atom": 8.2, "centre_eV": -2.23, "lower_mark_eV": -5.0, "upper_mark_eV": -0.7}, "H 1s": {"electrons_per_atom": 0.3, "centre_eV": -6.13, "lower_mark_eV": -7.5, "upper_mark_eV": -4.4}, "S 3p": {"electrons_per_atom": 1.2, "centre_eV": -7.22, "lower_mark_eV": -7.9, "upper_mark_eV": -4.3}, "O 2p": {"electrons_per_atom": 5.0, "centre_eV": -3.65, "lower_mark_eV": -7.3, "upper_mark_eV": -1.3}}, "shares_within_0.3_eV_of_the_valence_band_top_percent": {"O 2p": 60, "Ni 3d": 35, "Dy 5d": 2, "the rest": 4}, "shares_within_0.3_eV_of_the_conduction_band_bottom_percent": {"Ni 3d": 85, "O 2p": 8, "Dy 5d": 1, "S 3p": 1, "the rest": 5}, "shares_of_the_highest_filled_state_percent": {"O 2p": 57, "Ni 3d": 38, "Dy 5d": 1, "the rest": 4}, "shares_of_the_lowest_empty_state_percent": {"Ni 3d": 85, "O 2p": 7, "Dy 5d": 2, "S 3p": 1, "the rest": 5}}, "structure": {"cell": {"a": 6.951, "b": 7.236, "c": 10.291}, "sites": [["Dy", "4c", 0.2395, 0.25, 0.197], ["Ni", "4a", 0, 0, 0], ["H", "4c", 0.2301, 0.25, 0.9256], ["H", "8d", 0.0231, 0.0486, 0.7623], ["S", "4c", 0.1199, 0.25, 0.5544], ["O", "4c", 0.0511, 0.25, 0.4171], ["O", "4c", 0.127, 0.25, 0.9896], ["O", "4c", 0.4595, 0.25, 0.8527], ["O", "8d", 0.0466, 0.5667, 0.8079], ["O", "8d", 0.2368, 0.0816, 0.5762]], "relaxed_in": "r²SCAN+U (U = 2.4 eV on Ni)", "starting_structure": "a measured one from the Crystallography Open Database"}, "ground_state": {"method": "r²SCAN+U", "program": "our DFT code", "energy_above_hull_meV_per_atom": 0, "magnetic_order_without_4f_moments": "antiferromagnetic"}, "notes_on_the_results": {"notes": ["The remaining notes are on the crystal's structure and ground state.", "Learned potentials relaxed some other structures of this formula and put them higher, and DFT didn't calculate them, so one may still be lower."]}, "run_times": {"this_property": ["Our DFT code, r²SCAN+U single point with density of states (52 atoms, 48 k-points, 384-point k-mesh for the density of states, spin-polarised): 5.2 min on 16 vCPUs (AMD EPYC)."]}}